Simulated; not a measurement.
{"material": "amorphous Be₀.₅Lu₀.₅O₁.₀₇N₀.₁₂ on GaN", "family": "amorphous insulators on GaN and silicon carbide", "design": {"channel": "GaN", "host": "Lu", "guest": "Be", "share": 0.5, "nitrogen": 0.1}, "what": "one periodic stack of amorphous Be₀.₅Lu₀.₅O₁.₀₇N₀.₁₂ and GaN(0001), with two interfaces", "formula": "Be28Ga120Lu28H18N128O67", "method": "Quenched from the melt with the learned potential PET-MAD, and partly relaxed in r²SCAN with the channel's inner planes held. The barriers use this stack's line-up, HSE06 edges for the channel, and dielectric-dependent PBE0 edges for the vibrating glass. The channel is two mirrored halves, whose backs are capped with hydrogen and face each other across a gap.", "check_against_measurements": {"summary": "Barriers for holes were compared with 18 photoemission values from three groups, mostly of simple oxides on GaN. A change of insulator within one group's values was 0.63 eV off, against 1.03 eV for predicting no change, but among the metal oxides alone it was hardly better than predicting no change. Barriers for electrons failed the same check (1.6 eV off, no better than no change), and oxynitrides, the interface's own dipole and the other properties are unchecked.", "properties": {"barrier for holes": {"bar": "missed, with an error in a change of 0.63 eV, where 0.5 was allowed and predicting no change gives 1.03", "least_change_taken_as_resolved": "0.65 eV"}}, "failed": {"barrier for electrons": "an error in a change of 1.63 eV, against a bar of 0.50 and 1.60 for predicting no change"}}, "known_limit": "Against 12 measured cases on GaN and SiC, ten of this method's conduction edges were within about 0.8 eV, as often high as low. MgO's was about 3 eV too low, and that of an oxide of Al and Ti 1.5 eV too high. So a change in the barrier for electrons between insulators was no better than predicting none.", "caveats": ["By our own rule, a cell is partly crystallised if its cations' strongest Bragg peak is over half a perfect crystal's. Glassy ones have 0.15 to 0.4 of it, and some lie between.", "The hybrid's gaps of these glasses can miss those of real films by about 2 eV either way. Silica's is 9.9 eV against a measured 8.9 (Afanas'ev and Stesmans, 2000), and MgO's barriers on GaN are 2.3 eV for holes and 0.1 for electrons, against a measured 1.2 and 2.8 (Supardan and colleagues, 2019)."], "quench_ps": 13.8, "partly_crystallised": false, "strongest_bragg_peak_of_the_cations": 0.178, "barriers_ev": {"electrons": 2.173, "holes": 0.056}, "r2scan_gap_at_one_k_point_ev": 1.863, "largest_force_left_ev_angstrom": 0.111, "structure_from_learned_potential": {"lattice_angstrom": [[9.567, 5.524, 0.0], [-9.567, 5.524, 0.0], [0.0, 0.0, 44.959]], "sites_fractional": [["Ga", 0.0025, 0.4961, 0.6215], ["Ga", 0.1688, 0.8399, 0.6214], ["Ga", 0.9976, 0.9993, 0.6212], ["Ga", 0.1585, 0.3228, 0.6241], ["Ga", 0.3389, 0.6679, 0.6165], ["Ga", 0.3339, 0.1663, 0.6258], ["Ga", 0.4876, 0.494, 0.6243], ["Ga", 0.6644, 0.8304, 0.6244], ["Ga", 0.4991, 0.9999, 0.6228], ["Ga", 0.6666, 0.3324, 0.6299], ["Ga", 0.832, 0.6716, 0.6267], ["Ga", 0.8272, 0.1574, 0.6253], ["N", 0.1667, 0.6691, 0.6089], ["N", 0.3354, 0.0036, 0.6086], ["N", 0.1684, 0.1622, 0.6089], ["N", 0.3247, 0.4912, 0.6079], ["N", 0.508, 0.8401, 0.6074], ["N", 0.501, 0.3332, 0.612], ["N", 0.6612, 0.6606, 0.6116], ["N", 0.829, 0.9954, 0.6088], ["N", 0.6677, 0.1705, 0.6111], ["N", 0.8336, 0.5033, 0.6127], ["N", 0.9963, 0.8303, 0.6098], ["N", 0.9929, 0.3245, 0.6097], ["Ga", 0.1659, 0.6672, 0.5652], ["Ga", 0.3343, 0.0015, 0.5657], ["Ga", 0.168, 0.1664, 0.566], ["Ga", 0.3324, 0.4972, 0.5651], ["Ga", 0.503, 0.8363, 0.5648], ["Ga", 0.5006, 0.3327, 0.5676], ["Ga", 0.6661, 0.6659, 0.567], ["Ga", 0.8323, 0.9998, 0.5659], ["Ga", 0.6677, 0.1685, 0.5673], ["Ga", 0.8318, 0.5001, 0.5676], ["Ga", 0.9988, 0.8323, 0.5659], ["Ga", 0.9989, 0.3311, 0.5662], ["N", 0.0, 0.5, 0.5521], ["N", 0.1667, 0.8333, 0.5521], ["N", 0.0, 0.0, 0.5521], ["N", 0.1667, 0.3333, 0.5521], ["N", 0.3333, 0.6667, 0.5521], ["N", 0.3333, 0.1667, 0.5521], ["N", 0.5, 0.5, 0.5521], ["N", 0.6667, 0.8333, 0.5521], ["N", 0.5, 0.0, 0.5521], ["N", 0.6667, 0.3333, 0.5521], ["N", 0.8333, 0.6667, 0.5521], ["N", 0.8333, 0.1667, 0.5521], ["Ga", 0.0, 0.5, 0.5085], ["Ga", 0.1667, 0.8333, 0.5085], ["Ga", 0.0, 0.0, 0.5085], ["Ga", 0.1667, 0.3333, 0.5085], ["Ga", 0.3333, 0.6667, 0.5085], ["Ga", 0.3333, 0.1667, 0.5085], ["Ga", 0.5, 0.5, 0.5085], ["Ga", 0.6667, 0.8333, 0.5085], ["Ga", 0.5, 0.0, 0.5085], ["Ga", 0.6667, 0.3333, 0.5085], ["Ga", 0.8333, 0.6667, 0.5085], ["Ga", 0.8333, 0.1667, 0.5085], ["N", 0.1667, 0.6667, 0.4943], ["N", 0.3333, 1.0, 0.4943], ["N", 0.1667, 0.1667, 0.4943], ["N", 0.3333, 0.5, 0.4943], ["N", 0.5, 0.8333, 0.4943], ["N", 0.5, 0.3333, 0.4943], ["N", 0.6667, 0.6667, 0.4943], ["N", 0.8333, 1.0, 0.4943], ["N", 0.6667, 0.1667, 0.4943], ["N", 0.8333, 0.5, 0.4943], ["N", 0.0, 0.8333, 0.4943], ["N", 1.0, 0.3333, 0.4943], ["Ga", 0.1667, 0.6667, 0.4508], ["Ga", 0.3333, 1.0, 0.4508], ["Ga", 0.1667, 0.1667, 0.4508], ["Ga", 0.3333, 0.5, 0.4508], ["Ga", 0.5, 0.8333, 0.4508], ["Ga", 0.5, 0.3333, 0.4508], ["Ga", 0.6667, 0.6667, 0.4508], ["Ga", 0.8333, 1.0, 0.4508], ["Ga", 0.6667, 0.1667, 0.4508], ["Ga", 0.8333, 0.5, 0.4508], ["Ga", 0.0, 0.8333, 0.4508], ["Ga", 1.0, 0.3333, 0.4508], ["N", 0.0, 0.5, 0.4365], ["N", 0.1667, 0.8333, 0.4365], ["N", 0.0, 0.0, 0.4365], ["N", 0.1667, 0.3333, 0.4365], ["N", 0.3333, 0.6667, 0.4365], ["N", 0.3333, 0.1667, 0.4365], ["N", 0.5, 0.5, 0.4365], ["N", 0.6667, 0.8333, 0.4365], ["N", 0.5, 0.0, 0.4365], ["N", 0.6667, 0.3333, 0.4365], ["N", 0.8333, 0.6667, 0.4365], ["N", 0.8333, 0.1667, 0.4365], ["Ga", 0.0, 0.5, 0.393], ["Ga", 0.1667, 0.8333, 0.393], ["Ga", 0.0, 0.0, 0.393], ["Ga", 0.1667, 0.3333, 0.393], ["Ga", 0.3333, 0.6667, 0.393], ["Ga", 0.3333, 0.1667, 0.393], ["Ga", 0.5, 0.5, 0.393], ["Ga", 0.6667, 0.8333, 0.393], ["Ga", 0.5, 0.0, 0.393], ["Ga", 0.6667, 0.3333, 0.393], ["Ga", 0.8333, 0.6667, 0.393], ["Ga", 0.8333, 0.1667, 0.393], ["N", 0.1667, 0.6667, 0.3788], ["N", 0.3333, 1.0, 0.3788], ["N", 0.1667, 0.1667, 0.3788], ["N", 0.3333, 0.5, 0.3788], ["N", 0.5, 0.8333, 0.3788], ["N", 0.5, 0.3333, 0.3788], ["N", 0.6667, 0.6667, 0.3788], ["N", 0.8333, 1.0, 0.3788], ["N", 0.6667, 0.1667, 0.3788], ["N", 0.8333, 0.5, 0.3788], ["N", 0.0, 0.8333, 0.3788], ["N", 1.0, 0.3333, 0.3788], ["H", 0.3333, 1.0, 0.3561], ["H", 0.1667, 0.1667, 0.3561], ["H", 0.3333, 0.5, 0.3561], ["H", 0.5, 0.8333, 0.3561], ["H", 0.6667, 0.6667, 0.3561], ["H", 0.6667, 0.1667, 0.3561], ["H", 0.8333, 0.5, 0.3561], ["H", 0.0, 0.8333, 0.3561], ["H", 1.0, 0.3333, 0.3561], ["Ga", 0.9941, 0.5019, 0.0002], ["Ga", 0.1659, 0.8384, 0.0001], ["Ga", 0.0056, 0.0082, 0.9994], ["Ga", 0.1678, 0.3426, 0.004], ["Ga", 0.332, 0.6683, 0.0016], ["Ga", 0.3401, 0.1737, 0.0005], ["Ga", 0.5028, 0.5044, 0.0009], ["Ga", 0.6662, 0.8307, 0.9978], ["Ga", 0.4988, 0.9952, 0.9983], ["Ga", 0.6609, 0.3335, 0.0007], ["Ga", 0.8324, 0.6695, 0.0007], ["Ga", 0.8278, 0.1711, 0.9987], ["N", 0.1634, 0.6682, 0.0134], ["N", 0.3361, 0.0039, 0.013], ["N", 0.1712, 0.1737, 0.0142], ["N", 0.3338, 0.5047, 0.0163], ["N", 0.5012, 0.8334, 0.0144], ["N", 0.4995, 0.3361, 0.0157], ["N", 0.6685, 0.6709, 0.0151], ["N", 0.8341, 0.0041, 0.0111], ["N", 0.6604, 0.1645, 0.014], ["N", 0.8296, 0.5005, 0.0148], ["N", 0.0, 0.8401, 0.0142], ["N", 0.997, 0.3357, 0.0139], ["Ga", 0.1662, 0.6667, 0.0577], ["Ga", 0.3346, 0.0007, 0.0574], ["Ga", 0.1675, 0.1669, 0.0582], ["Ga", 0.3344, 0.5012, 0.0589], ["Ga", 0.501, 0.8339, 0.0576], ["Ga", 0.5002, 0.3337, 0.0584], ["Ga", 0.6669, 0.6676, 0.0579], ["Ga", 0.8329, 0.0001, 0.0566], ["Ga", 0.6653, 0.1659, 0.0574], ["Ga", 0.8325, 0.4999, 0.058], ["Ga", 0.9999, 0.8342, 0.0577], ["Ga", 0.9987, 0.3334, 0.058], ["N", 0.0, 0.5, 0.072], ["N", 0.1667, 0.8333, 0.072], ["N", 0.0, 0.0, 0.072], ["N", 0.1667, 0.3333, 0.072], ["N", 0.3333, 0.6667, 0.072], ["N", 0.3333, 0.1667, 0.072], ["N", 0.5, 0.5, 0.072], ["N", 0.6667, 0.8333, 0.072], ["N", 0.5, 0.0, 0.072], ["N", 0.6667, 0.3333, 0.072], ["N", 0.8333, 0.6667, 0.072], ["N", 0.8333, 0.1667, 0.072], ["Ga", 0.0, 0.5, 0.1155], ["Ga", 0.1667, 0.8333, 0.1155], ["Ga", 0.0, 0.0, 0.1155], ["Ga", 0.1667, 0.3333, 0.1155], ["Ga", 0.3333, 0.6667, 0.1155], ["Ga", 0.3333, 0.1667, 0.1155], ["Ga", 0.5, 0.5, 0.1155], ["Ga", 0.6667, 0.8333, 0.1155], ["Ga", 0.5, 0.0, 0.1155], ["Ga", 0.6667, 0.3333, 0.1155], ["Ga", 0.8333, 0.6667, 0.1155], ["Ga", 0.8333, 0.1667, 0.1155], ["N", 0.1667, 0.6667, 0.1298], ["N", 0.3333, 1.0, 0.1298], ["N", 0.1667, 0.1667, 0.1298], ["N", 0.3333, 0.5, 0.1298], ["N", 0.5, 0.8333, 0.1298], ["N", 0.5, 0.3333, 0.1298], ["N", 0.6667, 0.6667, 0.1298], ["N", 0.8333, 1.0, 0.1298], ["N", 0.6667, 0.1667, 0.1298], ["N", 0.8333, 0.5, 0.1298], ["N", 0.0, 0.8333, 0.1298], ["N", 1.0, 0.3333, 0.1298], ["Ga", 0.1667, 0.6667, 0.1733], ["Ga", 0.3333, 1.0, 0.1733], ["Ga", 0.1667, 0.1667, 0.1733], ["Ga", 0.3333, 0.5, 0.1733], ["Ga", 0.5, 0.8333, 0.1733], ["Ga", 0.5, 0.3333, 0.1733], ["Ga", 0.6667, 0.6667, 0.1733], ["Ga", 0.8333, 1.0, 0.1733], ["Ga", 0.6667, 0.1667, 0.1733], ["Ga", 0.8333, 0.5, 0.1733], ["Ga", 0.0, 0.8333, 0.1733], ["Ga", 1.0, 0.3333, 0.1733], ["N", 0.0, 0.5, 0.1875], ["N", 0.1667, 0.8333, 0.1875], ["N", 0.0, 0.0, 0.1875], ["N", 0.1667, 0.3333, 0.1875], ["N", 0.3333, 0.6667, 0.1875], ["N", 0.3333, 0.1667, 0.1875], ["N", 0.5, 0.5, 0.1875], ["N", 0.6667, 0.8333, 0.1875], ["N", 0.5, 0.0, 0.1875], ["N", 0.6667, 0.3333, 0.1875], ["N", 0.8333, 0.6667, 0.1875], ["N", 0.8333, 0.1667, 0.1875], ["Ga", 0.0, 0.5, 0.2311], ["Ga", 0.1667, 0.8333, 0.2311], ["Ga", 0.0, 0.0, 0.2311], ["Ga", 0.1667, 0.3333, 0.2311], ["Ga", 0.3333, 0.6667, 0.2311], ["Ga", 0.3333, 0.1667, 0.2311], ["Ga", 0.5, 0.5, 0.2311], ["Ga", 0.6667, 0.8333, 0.2311], ["Ga", 0.5, 0.0, 0.2311], ["Ga", 0.6667, 0.3333, 0.2311], ["Ga", 0.8333, 0.6667, 0.2311], ["Ga", 0.8333, 0.1667, 0.2311], ["N", 0.1667, 0.6667, 0.2453], ["N", 0.3333, 1.0, 0.2453], ["N", 0.1667, 0.1667, 0.2453], ["N", 0.3333, 0.5, 0.2453], ["N", 0.5, 0.8333, 0.2453], ["N", 0.5, 0.3333, 0.2453], ["N", 0.6667, 0.6667, 0.2453], ["N", 0.8333, 1.0, 0.2453], ["N", 0.6667, 0.1667, 0.2453], ["N", 0.8333, 0.5, 0.2453], ["N", 0.0, 0.8333, 0.2453], ["N", 1.0, 0.3333, 0.2453], ["H", 0.3333, 1.0, 0.268], ["H", 0.1667, 0.1667, 0.268], ["H", 0.3333, 0.5, 0.268], ["H", 0.5, 0.8333, 0.268], ["H", 0.6667, 0.6667, 0.268], ["H", 0.6667, 0.1667, 0.268], ["H", 0.8333, 0.5, 0.268], ["H", 0.0, 0.8333, 0.268], ["H", 1.0, 0.3333, 0.268], ["N", 0.712, 0.3272, 0.798], ["O", 0.4619, 0.1258, 0.7694], ["Be", 0.7557, 0.7566, 0.6915], ["O", 0.44, 0.4828, 0.666], ["Be", 0.9037, 0.7685, 0.7682], ["Be", 0.2494, 0.4575, 0.8835], ["Lu", 0.6365, 0.1079, 0.9259], ["O", 0.9607, 0.4898, 0.9583], ["O", 0.0306, 0.8641, 0.7482], ["O", 0.6466, 0.1219, 0.711], ["Be", 0.3512, 0.0121, 0.6762], ["Be", 0.2382, 0.421, 0.8343], ["N", 0.6829, 0.3538, 0.6719], ["Be", 0.2047, 0.2244, 0.9582], ["Lu", 0.4838, 0.9805, 0.7384], ["O", 0.9392, 0.8308, 0.8555], ["Be", 0.7046, 0.2822, 0.7083], ["Lu", 0.1766, 0.9342, 0.8571], ["O", 0.9813, 0.1589, 0.9128], ["Be", 0.6347, 0.8529, 0.8961], ["O", 0.6438, 0.3298, 0.9592], ["Lu", 0.5506, 0.413, 0.6954], ["Lu", 0.6218, 0.7357, 0.7605], ["N", 0.3441, 0.4413, 0.8611], ["Lu", 0.2274, 0.9803, 0.7722], ["Lu", 0.4481, 0.3107, 0.8721], ["O", 0.5518, 0.6298, 0.8033], ["N", 0.2508, 0.5091, 0.7043], ["O", 0.6428, 0.5222, 0.8493], ["Be", 0.5005, 0.2765, 0.7503], ["Be", 0.1034, 0.137, 0.6762], ["O", 0.0666, 0.0771, 0.9588], ["Lu", 0.8386, 0.4425, 0.7604], ["O", 0.1959, 0.8672, 0.6628], ["O", 0.8346, 0.672, 0.9601], ["Lu", 0.207, 0.0066, 0.9268], ["O", 0.7927, 0.1014, 0.6665], ["Lu", 0.2884, 0.3442, 0.7556], ["Be", 0.4926, 0.8016, 0.9538], ["O", 0.3542, 0.6549, 0.9601], ["Lu", 0.5421, 0.6509, 0.8541], ["O", 0.1363, 0.8663, 0.8111], ["Be", 0.5381, 0.2107, 0.7992], ["O", 0.0346, 0.5037, 0.6626], ["Be", 0.7171, 0.0317, 0.8563], ["O", 0.092, 0.4147, 0.8366], ["O", 0.3882, 0.5939, 0.7604], ["O", 0.2585, 0.4133, 0.7999], ["O", 0.1325, 0.0998, 0.7077], ["O", 0.0602, 0.2809, 0.7449], ["O", 0.4664, 0.1929, 0.8309], ["O", 0.6469, 0.3536, 0.7322], ["O", 0.3364, 0.2031, 0.9568], ["O", 0.9116, 0.1077, 0.792], ["O", 0.8739, 0.3785, 0.7161], ["Lu", 0.4794, 0.6798, 0.692], ["Lu", 0.8865, 0.5303, 0.6853], ["Be", 0.8699, 0.0961, 0.888], ["O", 0.8887, 0.1007, 0.8545], ["Lu", 0.8687, 0.9502, 0.8236], ["O", 0.3406, 0.1508, 0.6675], ["Lu", 0.6646, 0.6298, 0.931], ["O", 0.8156, 0.2142, 0.9593], ["Be", 0.9809, 0.0383, 0.9288], ["O", 0.0566, 0.5242, 0.7763], ["O", 0.1797, 0.8299, 0.9004], ["O", 0.6563, 0.8759, 0.8371], ["O", 0.8302, 0.8479, 0.7786], ["O", 0.0688, 0.6755, 0.7125], ["O", 0.5891, 0.9039, 0.7675], ["Be", 0.2924, 0.137, 0.705], ["O", 0.9846, 0.9157, 0.9142], ["O", 0.3896, 0.2709, 0.7235], ["Be", 0.6441, 0.0799, 0.6788], ["O", 0.5691, 0.1862, 0.8854], ["N", 0.7025, 0.0168, 0.8942], ["O", 0.3579, 0.6816, 0.8208], ["O", 0.0787, 0.6377, 0.8529], ["Be", 0.7958, 0.3584, 0.949], ["Lu", 0.1683, 0.6881, 0.809], ["Lu", 0.2896, 0.7378, 0.8816], ["O", 0.196, 0.3625, 0.9598], ["Lu", 0.2188, 0.6965, 0.679], ["O", 0.7133, 0.7683, 0.8915], ["N", 0.1466, 0.2898, 0.6651], ["O", 0.6852, 0.8224, 0.6664], ["Lu", 0.8609, 0.5957, 0.858], ["N", 0.4848, 0.4903, 0.9599], ["Lu", 0.0311, 0.3203, 0.7936], ["Be", 0.5011, 0.359, 0.9452], ["O", 0.4952, 0.9486, 0.9573], ["O", 0.3033, 0.8214, 0.7723], ["Lu", 0.9749, 0.0456, 0.7515], ["Lu", 0.0016, 0.6818, 0.9342], ["Lu", 0.0519, 0.8752, 0.7], ["O", 0.8093, 0.333, 0.9144], ["Be", 0.5085, 0.0987, 0.8535], ["O", 0.5434, 0.4125, 0.9122], ["Be", 0.3874, 0.5793, 0.7963], ["Lu", 0.2332, 0.6357, 0.7432], ["Lu", 0.0358, 0.3385, 0.7003], ["O", 0.6362, 0.8065, 0.9565], ["O", 0.3058, 0.0001, 0.7122], ["O", 0.3769, 0.9246, 0.8506], ["Lu", 0.0177, 0.3524, 0.9296], ["O", 0.4935, 0.0104, 0.664], ["O", 0.4796, 0.3683, 0.7742], ["O", 0.8197, 0.6124, 0.7751], ["O", 0.8502, 0.7001, 0.6715], ["Be", 0.281, 0.4245, 0.6779], ["O", 0.9812, 0.0004, 0.6621], ["O", 0.6465, 0.1065, 0.8366], ["Lu", 0.5102, 0.903, 0.8116], ["O", 0.6343, 0.6376, 0.7132], ["N", 0.1455, 0.5036, 0.8948], ["O", 0.4756, 0.7433, 0.8926], ["Be", 0.8775, 0.81, 0.8899], ["O", 0.173, 0.1361, 0.7732], ["O", 0.1574, 0.8473, 0.9598], ["O", 0.8455, 0.9057, 0.7092], ["O", 0.3898, 0.7913, 0.713], ["O", 0.2662, 0.1142, 0.8847], ["O", 0.3778, 0.694, 0.6554], ["Be", 0.7285, 0.3049, 0.8849], ["Be", 0.3529, 0.5108, 0.9567], ["Be", 0.0629, 0.4865, 0.8624], ["O", 0.812, 0.3764, 0.8567], ["Be", 0.7333, 0.2736, 0.8297], ["O", 0.8528, 0.6463, 0.9009], ["Lu", 0.637, 0.4885, 0.8027], ["Be", 0.8276, 0.9712, 0.677]]}, "structure_after_r2scan": {"lattice_angstrom": [[9.567, 5.524, 0.0], [-9.567, 5.524, 0.0], [0.0, 0.0, 44.959]], "sites_fractional": [["Ga", 0.0058, 0.4971, 0.6218], ["Ga", 0.1693, 0.8396, 0.6213], ["Ga", 0.9988, 0.9992, 0.6214], ["Ga", 0.16, 0.3225, 0.6245], ["Ga", 0.3399, 0.6673, 0.6173], ["Ga", 0.3348, 0.1659, 0.6259], ["Ga", 0.4889, 0.4934, 0.6245], ["Ga", 0.6657, 0.8296, 0.6247], ["Ga", 0.4997, 0.9993, 0.6229], ["Ga", 0.6689, 0.3324, 0.6303], ["Ga", 0.8334, 0.6707, 0.6272], ["Ga", 0.8277, 0.1562, 0.6255], ["N", 0.1691, 0.6699, 0.6086], ["N", 0.3364, 0.0033, 0.6085], ["N", 0.1694, 0.1619, 0.6089], ["N", 0.3262, 0.4911, 0.6081], ["N", 0.509, 0.8394, 0.6077], ["N", 0.5025, 0.3329, 0.612], ["N", 0.6628, 0.66, 0.6117], ["N", 0.83, 0.9947, 0.6088], ["N", 0.6684, 0.1695, 0.6111], ["N", 0.836, 0.5033, 0.6126], ["N", 0.9968, 0.83, 0.6098], ["N", 0.9939, 0.3243, 0.6099], ["Ga", 0.1662, 0.6672, 0.5654], ["Ga", 0.3345, 0.0017, 0.5659], ["Ga", 0.1681, 0.1664, 0.5662], ["Ga", 0.3323, 0.4971, 0.5655], ["Ga", 0.5032, 0.8363, 0.5652], ["Ga", 0.5008, 0.3327, 0.5679], ["Ga", 0.6663, 0.6657, 0.5672], ["Ga", 0.8323, 0.9997, 0.5661], ["Ga", 0.6677, 0.1684, 0.5675], ["Ga", 0.8322, 0.5002, 0.5679], ["Ga", 0.9986, 0.8322, 0.5662], ["Ga", 0.9989, 0.331, 0.5665], ["N", 0.0, 0.5, 0.5521], ["N", 0.1667, 0.8333, 0.5521], ["N", 0.0, 0.0, 0.5521], ["N", 0.1667, 0.3333, 0.5521], ["N", 0.3333, 0.6667, 0.5521], ["N", 0.3333, 0.1667, 0.5521], ["N", 0.5, 0.5, 0.5521], ["N", 0.6667, 0.8333, 0.5521], ["N", 0.5, 0.0, 0.5521], ["N", 0.6667, 0.3333, 0.5521], ["N", 0.8333, 0.6667, 0.5521], ["N", 0.8333, 0.1667, 0.5521], ["Ga", 0.0, 0.5, 0.5085], ["Ga", 0.1667, 0.8333, 0.5085], ["Ga", 0.0, 0.0, 0.5085], ["Ga", 0.1667, 0.3333, 0.5085], ["Ga", 0.3333, 0.6667, 0.5085], ["Ga", 0.3333, 0.1667, 0.5085], ["Ga", 0.5, 0.5, 0.5085], ["Ga", 0.6667, 0.8333, 0.5085], ["Ga", 0.5, 0.0, 0.5085], ["Ga", 0.6667, 0.3333, 0.5085], ["Ga", 0.8333, 0.6667, 0.5085], ["Ga", 0.8333, 0.1667, 0.5085], ["N", 0.1667, 0.6667, 0.4943], ["N", 0.3333, 1.0, 0.4943], ["N", 0.1667, 0.1667, 0.4943], ["N", 0.3333, 0.5, 0.4943], ["N", 0.5, 0.8333, 0.4943], ["N", 0.5, 0.3333, 0.4943], ["N", 0.6667, 0.6667, 0.4943], ["N", 0.8333, 1.0, 0.4943], ["N", 0.6667, 0.1667, 0.4943], ["N", 0.8333, 0.5, 0.4943], ["N", 0.0, 0.8333, 0.4943], ["N", 1.0, 0.3333, 0.4943], ["Ga", 0.1667, 0.6667, 0.4508], ["Ga", 0.3333, 1.0, 0.4508], ["Ga", 0.1667, 0.1667, 0.4508], ["Ga", 0.3333, 0.5, 0.4508], ["Ga", 0.5, 0.8333, 0.4508], ["Ga", 0.5, 0.3333, 0.4508], ["Ga", 0.6667, 0.6667, 0.4508], ["Ga", 0.8333, 1.0, 0.4508], ["Ga", 0.6667, 0.1667, 0.4508], ["Ga", 0.8333, 0.5, 0.4508], ["Ga", 0.0, 0.8333, 0.4508], ["Ga", 1.0, 0.3333, 0.4508], ["N", 0.0, 0.5, 0.4365], ["N", 0.1667, 0.8333, 0.4365], ["N", 0.0, 0.0, 0.4365], ["N", 0.1667, 0.3333, 0.4365], ["N", 0.3333, 0.6667, 0.4365], ["N", 0.3333, 0.1667, 0.4365], ["N", 0.5, 0.5, 0.4365], ["N", 0.6667, 0.8333, 0.4365], ["N", 0.5, 0.0, 0.4365], ["N", 0.6667, 0.3333, 0.4365], ["N", 0.8333, 0.6667, 0.4365], ["N", 0.8333, 0.1667, 0.4365], ["Ga", 0.0, 0.5, 0.393], ["Ga", 0.1667, 0.8333, 0.393], ["Ga", 0.0, 0.0, 0.393], ["Ga", 0.1667, 0.3333, 0.393], ["Ga", 0.3333, 0.6667, 0.393], ["Ga", 0.3333, 0.1667, 0.393], ["Ga", 0.5, 0.5, 0.393], ["Ga", 0.6667, 0.8333, 0.393], ["Ga", 0.5, 0.0, 0.393], ["Ga", 0.6667, 0.3333, 0.393], ["Ga", 0.8333, 0.6667, 0.393], ["Ga", 0.8333, 0.1667, 0.393], ["N", 0.1667, 0.6667, 0.3788], ["N", 0.3333, 1.0, 0.3788], ["N", 0.1667, 0.1667, 0.3788], ["N", 0.3333, 0.5, 0.3788], ["N", 0.5, 0.8333, 0.3788], ["N", 0.5, 0.3333, 0.3788], ["N", 0.6667, 0.6667, 0.3788], ["N", 0.8333, 1.0, 0.3788], ["N", 0.6667, 0.1667, 0.3788], ["N", 0.8333, 0.5, 0.3788], ["N", 0.0, 0.8333, 0.3788], ["N", 1.0, 0.3333, 0.3788], ["H", 0.3333, 1.0, 0.3561], ["H", 0.1667, 0.1667, 0.3561], ["H", 0.3333, 0.5, 0.3561], ["H", 0.5, 0.8333, 0.3561], ["H", 0.6667, 0.6667, 0.3561], ["H", 0.6667, 0.1667, 0.3561], ["H", 0.8333, 0.5, 0.3561], ["H", 0.0, 0.8333, 0.3561], ["H", 1.0, 0.3333, 0.3561], ["Ga", 0.9943, 0.5008, 0.0003], ["Ga", 0.166, 0.8371, 1.0], ["Ga", 0.0058, 0.0073, 0.9993], ["Ga", 0.1684, 0.3416, 0.0037], ["Ga", 0.3325, 0.6673, 0.0014], ["Ga", 0.3403, 0.1724, 0.0003], ["Ga", 0.5034, 0.5029, 0.0007], ["Ga", 0.6663, 0.8292, 0.9977], ["Ga", 0.4992, 0.9937, 0.9981], ["Ga", 0.6612, 0.3323, 0.0009], ["Ga", 0.833, 0.6683, 0.0004], ["Ga", 0.8275, 0.1694, 0.9986], ["N", 0.164, 0.6674, 0.0135], ["N", 0.3364, 0.0028, 0.0129], ["N", 0.1716, 0.1728, 0.0144], ["N", 0.3342, 0.5037, 0.0163], ["N", 0.5015, 0.8325, 0.0146], ["N", 0.4996, 0.3348, 0.0158], ["N", 0.6692, 0.6698, 0.015], ["N", 0.8341, 0.0028, 0.0113], ["N", 0.6604, 0.1631, 0.0142], ["N", 0.8301, 0.4996, 0.015], ["N", 0.0003, 0.8393, 0.0142], ["N", 0.9974, 0.3346, 0.014], ["Ga", 0.1663, 0.6666, 0.0575], ["Ga", 0.3348, 0.0007, 0.0571], ["Ga", 0.1676, 0.1671, 0.058], ["Ga", 0.3344, 0.5011, 0.0587], ["Ga", 0.501, 0.8337, 0.0575], ["Ga", 0.5001, 0.3337, 0.0583], ["Ga", 0.6671, 0.6676, 0.0577], ["Ga", 0.8329, 0.9999, 0.0564], ["Ga", 0.6651, 0.1657, 0.0573], ["Ga", 0.8325, 0.5, 0.0579], ["Ga", 0.9996, 0.834, 0.0575], ["Ga", 0.9989, 0.3334, 0.0578], ["N", 0.0, 0.5, 0.072], ["N", 0.1667, 0.8333, 0.072], ["N", 0.0, 0.0, 0.072], ["N", 0.1667, 0.3333, 0.072], ["N", 0.3333, 0.6667, 0.072], ["N", 0.3333, 0.1667, 0.072], ["N", 0.5, 0.5, 0.072], ["N", 0.6667, 0.8333, 0.072], ["N", 0.5, 0.0, 0.072], ["N", 0.6667, 0.3333, 0.072], ["N", 0.8333, 0.6667, 0.072], ["N", 0.8333, 0.1667, 0.072], ["Ga", 0.0, 0.5, 0.1155], ["Ga", 0.1667, 0.8333, 0.1155], ["Ga", 0.0, 0.0, 0.1155], ["Ga", 0.1667, 0.3333, 0.1155], ["Ga", 0.3333, 0.6667, 0.1155], ["Ga", 0.3333, 0.1667, 0.1155], ["Ga", 0.5, 0.5, 0.1155], ["Ga", 0.6667, 0.8333, 0.1155], ["Ga", 0.5, 0.0, 0.1155], ["Ga", 0.6667, 0.3333, 0.1155], ["Ga", 0.8333, 0.6667, 0.1155], ["Ga", 0.8333, 0.1667, 0.1155], ["N", 0.1667, 0.6667, 0.1298], ["N", 0.3333, 1.0, 0.1298], ["N", 0.1667, 0.1667, 0.1298], ["N", 0.3333, 0.5, 0.1298], ["N", 0.5, 0.8333, 0.1298], ["N", 0.5, 0.3333, 0.1298], ["N", 0.6667, 0.6667, 0.1298], ["N", 0.8333, 1.0, 0.1298], ["N", 0.6667, 0.1667, 0.1298], ["N", 0.8333, 0.5, 0.1298], ["N", 0.0, 0.8333, 0.1298], ["N", 1.0, 0.3333, 0.1298], ["Ga", 0.1667, 0.6667, 0.1733], ["Ga", 0.3333, 1.0, 0.1733], ["Ga", 0.1667, 0.1667, 0.1733], ["Ga", 0.3333, 0.5, 0.1733], ["Ga", 0.5, 0.8333, 0.1733], ["Ga", 0.5, 0.3333, 0.1733], ["Ga", 0.6667, 0.6667, 0.1733], ["Ga", 0.8333, 1.0, 0.1733], ["Ga", 0.6667, 0.1667, 0.1733], ["Ga", 0.8333, 0.5, 0.1733], ["Ga", 0.0, 0.8333, 0.1733], ["Ga", 1.0, 0.3333, 0.1733], ["N", 0.0, 0.5, 0.1875], ["N", 0.1667, 0.8333, 0.1875], ["N", 0.0, 0.0, 0.1875], ["N", 0.1667, 0.3333, 0.1875], ["N", 0.3333, 0.6667, 0.1875], ["N", 0.3333, 0.1667, 0.1875], ["N", 0.5, 0.5, 0.1875], ["N", 0.6667, 0.8333, 0.1875], ["N", 0.5, 0.0, 0.1875], ["N", 0.6667, 0.3333, 0.1875], ["N", 0.8333, 0.6667, 0.1875], ["N", 0.8333, 0.1667, 0.1875], ["Ga", 0.0, 0.5, 0.2311], ["Ga", 0.1667, 0.8333, 0.2311], ["Ga", 0.0, 0.0, 0.2311], ["Ga", 0.1667, 0.3333, 0.2311], ["Ga", 0.3333, 0.6667, 0.2311], ["Ga", 0.3333, 0.1667, 0.2311], ["Ga", 0.5, 0.5, 0.2311], ["Ga", 0.6667, 0.8333, 0.2311], ["Ga", 0.5, 0.0, 0.2311], ["Ga", 0.6667, 0.3333, 0.2311], ["Ga", 0.8333, 0.6667, 0.2311], ["Ga", 0.8333, 0.1667, 0.2311], ["N", 0.1667, 0.6667, 0.2453], ["N", 0.3333, 1.0, 0.2453], ["N", 0.1667, 0.1667, 0.2453], ["N", 0.3333, 0.5, 0.2453], ["N", 0.5, 0.8333, 0.2453], ["N", 0.5, 0.3333, 0.2453], ["N", 0.6667, 0.6667, 0.2453], ["N", 0.8333, 1.0, 0.2453], ["N", 0.6667, 0.1667, 0.2453], ["N", 0.8333, 0.5, 0.2453], ["N", 0.0, 0.8333, 0.2453], ["N", 1.0, 0.3333, 0.2453], ["H", 0.3333, 1.0, 0.268], ["H", 0.1667, 0.1667, 0.268], ["H", 0.3333, 0.5, 0.268], ["H", 0.5, 0.8333, 0.268], ["H", 0.6667, 0.6667, 0.268], ["H", 0.6667, 0.1667, 0.268], ["H", 0.8333, 0.5, 0.268], ["H", 0.0, 0.8333, 0.268], ["H", 1.0, 0.3333, 0.268], ["N", 0.7161, 0.3241, 0.7985], ["O", 0.4656, 0.1251, 0.7694], ["Be", 0.7574, 0.7556, 0.6919], ["O", 0.444, 0.4812, 0.6661], ["Be", 0.9085, 0.7671, 0.7701], ["Be", 0.2406, 0.4519, 0.8834], ["Lu", 0.6349, 0.1062, 0.9253], ["O", 0.9604, 0.4863, 0.9588], ["O", 0.0315, 0.8609, 0.7489], ["O", 0.6485, 0.1208, 0.7111], ["Be", 0.352, 0.0124, 0.6762], ["Be", 0.2407, 0.4236, 0.8349], ["N", 0.6879, 0.3519, 0.6721], ["Be", 0.2049, 0.2217, 0.9579], ["Lu", 0.4886, 0.9789, 0.7391], ["O", 0.9397, 0.8294, 0.8559], ["Be", 0.71, 0.2818, 0.7087], ["Lu", 0.1779, 0.9285, 0.8574], ["O", 0.9838, 0.1579, 0.9129], ["Be", 0.6362, 0.8511, 0.8966], ["O", 0.6437, 0.3274, 0.9597], ["Lu", 0.5571, 0.4148, 0.6961], ["Lu", 0.6236, 0.7334, 0.7615], ["N", 0.3427, 0.4395, 0.8625], ["Lu", 0.2297, 0.9774, 0.7727], ["Lu", 0.4478, 0.3075, 0.8721], ["O", 0.5552, 0.6276, 0.8046], ["N", 0.2585, 0.5043, 0.7057], ["O", 0.6411, 0.5171, 0.8503], ["Be", 0.5045, 0.2753, 0.7502], ["Be", 0.1066, 0.136, 0.6763], ["O", 0.0656, 0.0753, 0.9591], ["Lu", 0.8425, 0.4417, 0.7614], ["O", 0.1948, 0.8678, 0.6625], ["O", 0.8366, 0.6685, 0.96], ["Lu", 0.2064, 0.0034, 0.9267], ["O", 0.7905, 0.097, 0.6662], ["Lu", 0.2924, 0.344, 0.7553], ["Be", 0.4932, 0.7985, 0.9529], ["O", 0.3553, 0.6522, 0.9603], ["Lu", 0.5417, 0.6477, 0.8548], ["O", 0.1373, 0.8633, 0.8114], ["Be", 0.5428, 0.2071, 0.7993], ["O", 0.0431, 0.5101, 0.6625], ["Be", 0.7179, 0.0296, 0.8567], ["O", 0.0954, 0.4191, 0.8369], ["O", 0.3922, 0.5934, 0.7618], ["O", 0.263, 0.4105, 0.801], ["O", 0.1351, 0.099, 0.7078], ["O", 0.0617, 0.2775, 0.7459], ["O", 0.4701, 0.1929, 0.8308], ["O", 0.6531, 0.355, 0.7325], ["O", 0.3358, 0.1992, 0.9572], ["O", 0.9168, 0.1042, 0.7928], ["O", 0.8786, 0.3765, 0.7165], ["Lu", 0.4811, 0.6764, 0.6926], ["Lu", 0.8929, 0.5293, 0.6859], ["Be", 0.8721, 0.0947, 0.8883], ["O", 0.8894, 0.0991, 0.8549], ["Lu", 0.8679, 0.9456, 0.8244], ["O", 0.3407, 0.1491, 0.6673], ["Lu", 0.6667, 0.6265, 0.9305], ["O", 0.8139, 0.2109, 0.9595], ["Be", 0.9806, 0.0358, 0.9289], ["O", 0.0602, 0.5201, 0.7764], ["O", 0.1853, 0.8278, 0.9011], ["O", 0.6561, 0.8737, 0.838], ["O", 0.8318, 0.8447, 0.7794], ["O", 0.0726, 0.6757, 0.7132], ["O", 0.5934, 0.9031, 0.7682], ["Be", 0.2944, 0.1356, 0.7052], ["O", 0.9849, 0.9133, 0.9145], ["O", 0.3945, 0.2688, 0.7233], ["Be", 0.6441, 0.0792, 0.6788], ["O", 0.5718, 0.1865, 0.8851], ["N", 0.7054, 0.0154, 0.8947], ["O", 0.3593, 0.6781, 0.8224], ["O", 0.079, 0.6396, 0.8533], ["Be", 0.7944, 0.3538, 0.9493], ["Lu", 0.1683, 0.6823, 0.8092], ["Lu", 0.291, 0.7324, 0.881], ["O", 0.1968, 0.3601, 0.9599], ["Lu", 0.2255, 0.7061, 0.68], ["O", 0.7138, 0.7661, 0.8916], ["N", 0.1492, 0.2894, 0.6653], ["O", 0.6874, 0.8201, 0.6665], ["Lu", 0.8615, 0.5969, 0.8575], ["N", 0.4855, 0.4875, 0.96], ["Lu", 0.0346, 0.3168, 0.7943], ["Be", 0.503, 0.3573, 0.9453], ["O", 0.4957, 0.9459, 0.9574], ["O", 0.3082, 0.8199, 0.7733], ["Lu", 0.977, 0.0436, 0.7519], ["Lu", 0.0039, 0.6767, 0.9336], ["Lu", 0.0525, 0.8734, 0.7009], ["O", 0.8091, 0.3314, 0.9148], ["Be", 0.5109, 0.0982, 0.8532], ["O", 0.5445, 0.4082, 0.9125], ["Be", 0.3908, 0.5752, 0.7974], ["Lu", 0.2371, 0.6321, 0.7439], ["Lu", 0.0424, 0.3378, 0.7016], ["O", 0.6365, 0.8031, 0.9568], ["O", 0.3074, 0.9972, 0.7121], ["O", 0.3789, 0.9234, 0.8509], ["Lu", 0.0162, 0.35, 0.9295], ["O", 0.4925, 0.0084, 0.6641], ["O", 0.4847, 0.3702, 0.7734], ["O", 0.8302, 0.6125, 0.7791], ["O", 0.851, 0.6971, 0.6717], ["Be", 0.2849, 0.422, 0.6785], ["O", 0.9829, 0.0006, 0.6621], ["O", 0.6487, 0.105, 0.8371], ["Lu", 0.5095, 0.8995, 0.812], ["O", 0.6384, 0.6383, 0.714], ["N", 0.1396, 0.501, 0.8953], ["O", 0.4764, 0.7426, 0.8948], ["Be", 0.8781, 0.8084, 0.89], ["O", 0.1783, 0.135, 0.7724], ["O", 0.1564, 0.843, 0.96], ["O", 0.8487, 0.9043, 0.7093], ["O", 0.3944, 0.7897, 0.7138], ["O", 0.2677, 0.11, 0.885], ["O", 0.3778, 0.691, 0.6561], ["Be", 0.7314, 0.3048, 0.885], ["Be", 0.3538, 0.5083, 0.9567], ["Be", 0.0557, 0.4838, 0.8626], ["O", 0.8201, 0.3767, 0.8572], ["Be", 0.7384, 0.2719, 0.8303], ["O", 0.8548, 0.6454, 0.9007], ["Lu", 0.6365, 0.482, 0.8035], ["Be", 0.8298, 0.9695, 0.677]]}, "definitions": "The barrier for holes is the channel's valence edge less the insulator's, and that for electrons is the insulator's conduction edge less the channel's. By our own rule, the glass's valence edge passes over one filled level for every 20 anions, which in oxides usually puts it 0.2 to 0.7 eV under the highest, and with nitrogen can put it further. Its conduction edge passes over up to as many empty levels that are spread over fewer than ten atoms.", "run_times": ["r²SCAN and HSE06 on the channel's crystal (4 atoms): 11 s on 16 vCPUs (Intel Xeon).", "melt, quench and vibrations of the glass with PET-MAD, 6 runs (118 atoms): 2,245 to 2,839 s each on 4 vCPUs (AMD EPYC).", "r²SCAN relaxation of the glass in the DFT code, 6 runs (118 atoms): 145 to 430 s each on 16 vCPUs (AMD EPYC, Intel Xeon).", "levels of the glass in the DFT code, once with HSE06 and twice with dielectric-dependent PBE0, 6 runs (118 atoms): 361 to 1,123 s each on 16 vCPUs (AMD EPYC, Intel Xeon).", "melt and quench of the insulator on the channel with PET-MAD, 10 runs (299 atoms): 792 to 2,206 s each on 16 vCPUs (AMD EPYC, Intel Xeon).", "r²SCAN relaxation of the stack in the DFT code, 10 runs (389 atoms): 479 to 1,383 s each on 16 vCPUs (AMD EPYC, Intel Xeon)."]}